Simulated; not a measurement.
{"formula": "Gd2O3", "space_group": "Ia-3", "property": "relaxed structure and formation energy", "method": {"name": "r²SCAN", "program": "dft", "known_error": "On oxides and halides in our tests, it missed measured formation enthalpies by 0.07 eV per atom and volumes by 1% on average. Its competing phases and elements may have used one too. Put on one zero, their energies agreed within 0.13 meV per atom in nine of ten, but about one magnetic run in fifty ended in another state."}, "notes": ["A learned potential took the relaxation's first steps, and DFT finished it. No distortion of lower symmetry was looked for, except any that an order of spins or orbitals brings, so the crystal may be unstable against one.", "The hull is built from a list of measured and predicted phases of these elements, in the same method. Most of those were relaxed by a learned potential and then loosely by DFT, which in a few left the potential's cell as it was.", "A label such as Gd1 counts that element's sites, in the structure's order.", "The formation energy is relative to ferromagnetic hcp Gd and O₂ molecules.", "The gap in r²SCAN is typically 20 to 30% too narrow, by our tests.", "r²SCAN can choose the wrong magnetic order, or give one to a crystal that really has none."], "caution": "Some of these results are doubtful; see the notes after them.", "structure": {"cell": {"a": 10.801}, "sites": [["Gd", "8a", 0, 0, 0], ["Gd", "24d", 0.2813, 0, 0.25], ["O", "48e", 0.0993, 0.1408, 0.6292]], "relaxed_in": "r²SCAN", "before_relaxation": {"source": "a measured one from the Crystallography Open Database", "space_group": "Ia-3", "cell": {"a": 10.811}, "sites": [["Gd", "8a", 0, 0, 0], ["Gd", "24d", 0.2793, 0, 0.25], ["O", "48e", 0.0986, 0.139, 0.624]]}}, "values": {"formation_energy_eV_per_atom": -3.722, "energy_above_hull_meV_per_atom": 0, "cohesive_energy_eV_per_atom": 7.03, "band_gap_eV": 3.91, "gap_is_direct": false, "least_direct_gap_eV": 3.95, "density_g_per_cm3": 7.64, "volume_Å3_per_atom": 15.75, "magnetic_order": "ferrimagnetic", "kind_of_order_is_decided_in_this_method": false, "net_moment_μB_per_formula_unit": 0.0, "dimensions_of_bonding": 3, "is_polar": false, "nearest_neighbours_Å": {"Gd–O": 2.29}, "neighbours": {"Gd1": "6 O at 2.33 Å [GdO₆ octahedron, angles 79 to 101°]", "Gd2": "6 O (2 at 2.29, 2 at 2.30 and 2 at 2.38 Å)", "O": "4 Gd at 2.29 to 2.38 Å"}, "shortest_distances_of_other_pairs_Å": {"Gd–Gd": 3.59}, "lowest_mixture_of_other_formulas": [{"formula": "Gd7O12", "space_group": "R-3", "share_of_atoms": 0.76, "formation_energy_eV_per_atom": -3.339, "structure_is_by_analogy": true}, {"formula": "GdO", "space_group": "Fm-3m", "share_of_atoms": 0.24, "formation_energy_eV_per_atom": -2.962, "structure_is_by_analogy": true}], "energy_above_that_mixture_meV_per_atom": -473}, "measured": ["Measured at 293 K: a = 10.811 Å (Delacotte et al., Chemistry of Materials, 2022; COD 4004084). The relaxed volume is 0.3% smaller. In the measured cell, the relaxed fractional coordinates put every atom within 0.06 Å of its measured place.", "The measured band gap is 5.4 eV, at an unstated temperature, taken here to be of the form with space group Ia-3 (quoted by Canning et al., arXiv:1008.2627, 2010).", "The measured Weiss temperature is −17 K (quoted by Raju et al., arXiv:cond-mat/9906043, 1999).", "The measured bulk modulus is 134 GPa, from the measured equation of state (quoted by Ibáñez et al., Inorganic Chemistry, 2020).", "The measured heat capacity is 21.1 J/(K·mol of atoms), at 298.15 K, from low-temperature heat-capacity measurements (assessed by Konings et al., Journal of Physical and Chemical Reference Data, 2014).", "The measured standard entropy is 30.12 J/(K·mol of atoms), at 298 K (assessed by Konings et al., Journal of Physical and Chemical Reference Data, 2014).", "The measured highest Raman-active phonon that isn't an LO mode is 569 cm⁻¹, at room temperature, by Raman scattering, on a powder (Abrashev et al., Journal of Applied Physics, 2014).", "A measured gap includes the effects of vibrations and of spin–orbit coupling, which usually narrow it, and an optical one is lower again by the exciton's binding. Where the gap is indirect, a value that isn't said to be direct or indirect may be the lowest direct gap.", "Measured: band gap 5.3 eV (approximate).", "Measured: band gap 5.3 eV (bixbyite).", "Measured: density 7.41 g/cm³ (288 to 298 K).", "Measured: density 7.62 g/cm³ (cubic bixbyite).", "Measured: density 7.61 g/cm³.", "Measured: formation enthalpy -1819.6 kJ/mol (298.15 K).", "Measured: formation enthalpy -1820 kJ/mol, or -3.77 eV/atom.", "Measured on Gd2O3 (C2/m): optical gap 5.1 eV (roughly, at an unstated temperature, by electron energy-loss spectroscopy, on a thinned polycrystal).", "Measured: volume 15.70 Å³/atom (diffraction)."], "notes_on_the_results": {"notes": ["Through its 6 O, each Gd shares edges with 6 Gd, and corners with 6 Gd (Gd–O–Gd 123 to 125°).", "Another structure of this formula, one from the Materials Project in space group C2/m, lies 21 meV per atom above the crystal.", "The relaxed crystal is itself among the listed phases, one from the Materials Project, and the Materials Project or the COD lists a sample in its space group.", "The magnetic order is undecided, since the lowest states are too close to rank with confidence. Its opposed Gd moments are equal, as in an antiferromagnet, and it counts as ferrimagnetic only because no symmetry relates their sites.", "The band gap is indirect, from H to Γ. Both edges of the gap belong to the spin of the positive moments. The least direct gap within one spin lies at Γ."]}, "run_times": {"relaxation_and_ground_state": ["The learned potential PET-OMat, first guess at the structure, which DFT may not use (40 atoms): 10 s on 4 vCPUs (AMD EPYC).", "r²SCAN single point, 59 runs (spin-polarised): from 7 s to 2.6 min (both of those: 40 atoms, 3×3×3 k-mesh, light settings) on 16 vCPUs, summing to 22 min.", "r²SCAN relaxation (40 atoms, 3×3×3 k-mesh, spin-polarised, 5 steps): 13 s on 16 vCPUs (AMD EPYC).", "r²SCAN single point with band energies, 2 runs (40 atoms, 4×4×4 k-mesh, spin-polarised): 42 s (bands at 22 k-points) and 65 s (bands at 65 k-points) on 16 vCPUs (AMD EPYC).", "Together these used 6.5 vCPU-hours."]}}